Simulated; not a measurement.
{"formula": "Li3Ga2", "space_group": "R-3m", "property": "surface energy and work function", "of": {"face": "(1 0 -1 1)", "termination": "Li, with Ga at 0.74 Å, Li at 1.46 Å and Ga at 2.18 Å beneath it as cut"}, "method": {"name": "r²SCAN on a slab", "program": "dft", "known_error": "In our r²SCAN tests, work functions were 0.2 eV too low on average and up to 0.7 (37 faces of 16 crystals), and five elements' mean surface energies within 21% of measurement; compounds' are untested."}, "notes": ["The surface stress is rough: in our test on one face of a metal, it went from 0.8 to 1.9 N/m with the mesh and the thickness.", "The cut breaks 38.8 Li–Ga (2.65 to 3.11 Å), 24.3 Li–Li (2.65 to 3.16 Å) and 4.9 Ga–Ga (2.65 Å) bonds per nm², for the two new faces together.", "The slab is bare and stoichiometric. A learned potential (PET-OMat) chose its cut and starting positions, from which r²SCAN relaxed it. A reconstruction may have been missed, and no other thickness was tried."], "caution": "Some of these results are doubtful; see the notes after them.", "values": {"surface_energy_J_per_m2": 0.76, "work_function_eV": 2.99, "tensile_surface_stress_averaged_over_directions_N_per_m": 1.1, "outer_atoms_move_out_from_slab_middle_A": {"Li": 0.47}}, "structure": {"cell": {"a": 4.321, "c": 13.802}, "sites": [["Li", "3a", 0, 0, 0], ["Li", "6c", 0, 0, 0.4039], ["Ga", "6c", 0, 0, 0.199]], "relaxed_in": "r²SCAN", "starting_structure": "a measured one from the Crystallography Open Database", "slab": {"atoms": 20, "thickness_A": 14.4, "surface_cell": {"a": 4.32, "b": 5.23, "gamma": 114.4}}}, "ground_state": {"method": "r²SCAN", "program": "dft", "energy_above_hull_meV_per_atom": 0, "magnetic_order": "none"}, "notes_on_the_results": {"notes": ["Relaxing moves Li atoms by up to 1.0 Å, so the values are of a face that has rearranged, and may no longer end as it was cut."]}, "run_times": {"this_property": ["The learned potential PET-OMat, first guess at the structure, which DFT may not use (5 atoms): 9 s on 4 vCPUs (AMD EPYC).", "The learned potential PET-OMat, screening and relaxations of candidate slabs, 3 runs (at most 112 atoms): from 30 s (1 face) to 2.3 min (15 faces) on 16 vCPUs (AMD EPYC), summing to 3.6 min.", "r²SCAN relaxation in a fixed cell, 5 runs (cell with vacuum): from 9 s (15 atoms, 81 k-points, 4 steps) to 53 s (50 atoms, 35 k-points, 4 steps) on 16 vCPUs (AMD EPYC), summing to 2.1 min.", "r²SCAN single point, 4 runs: from 15 s (15 atoms, 169 k-points, cell with vacuum) to 29 s (5 atoms, 2,860 k-points) on 4 vCPUs (AMD EPYC), summing to 89 s.", "r²SCAN single point, 6 runs: from 15 s (20 atoms, 169 k-points, cell with vacuum) to 72 s (50 atoms, 77 k-points, cell with vacuum) on 16 vCPUs (AMD EPYC), summing to 3.1 min.", "Together these used 2.5 vCPU-hours.", "These runs were for 5 cuts of its faces together."]}}